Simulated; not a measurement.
{"formula": "Li(NH3)BH4", "space_group": "Pnma", "property": "point defect", "of": {"defect": "H vacancy", "site": ["H", "4c", 0.2629, 0.25, 0.9454]}, "method": {"name": "HSE06 supercell at one k-point, with the atoms held where r²SCAN+rVV10 left them after a search in PBEsol, and corrected for its size", "program": "VASP 6.6.1, with our DFT code for the band gap and the permittivities, and pydefect 0.10.1 for the correction", "known_error": "This sort of defect wasn't checked systematically, but donors' levels deeper than 0.1 eV were 0.3 eV from measured ones on average, and anion vacancies' 0.5 eV."}, "notes": ["The remaining notes are on the crystal's structure and ground state.", "The gap in r²SCAN+rVV10 is typically 20 to 30% too narrow, by our tests."], "caution": "Some of these results are doubtful; see the notes after them.", "structure": {"cell": {"a": 5.673, "b": 4.392, "c": 14.001}, "sites": [["Li", "4c", 0.1235, 0.25, 0.0737], ["B", "4c", 0.0785, 0.25, 0.8998], ["N", "4c", 0.4235, 0.25, 0.15], ["H", "4c", 0.2629, 0.25, 0.9454], ["H", "4c", 0.3876, 0.25, 0.2212], ["H", "4c", 0.408, 0.25, 0.5459], ["H", "8d", 0.0291, 0.0666, 0.3616], ["H", "8d", 0.0714, 0.0261, 0.8487]], "relaxed_in": "r²SCAN+rVV10", "starting_structure": "a calculated one from the Materials Project"}, "values": {"host_band_gap_eV": 7.38, "stable_charges": [1, 0, -1], "transition_levels": [{"charges": "+1/0", "above_valence_band_eV": 4.72, "below_conduction_band_eV": 2.66}, {"charges": "0/-1", "above_valence_band_eV": 5.7, "below_conduction_band_eV": 1.68}]}, "ground_state": {"method": "r²SCAN+rVV10", "program": "our DFT code", "energy_above_hull_meV_per_atom": 0, "magnetic_order": "none"}, "notes_on_the_results": {"notes": ["Charges from +3 to −1 were calculated, in a supercell of 160 atoms whose images lie 10.5 Å apart. There, at one mean-value k-point, away from Γ, VASP relaxed twelve defect structures with PBEsol, and then, with r²SCAN+rVV10, the best at each charge that the defect held. A relaxation stops, often at its first step in the second functional, once it is predicted to gain under 4 meV more in the first or 8 meV in the second, and that gain is counted. One that runs out of steps may have up to 50 meV left. The size correction (after Kumagai and Oba) uses a static permittivity of 3.2 to 8.5 by axis. Of two sites it is on the one that is lowest at a charge of +1, by 0.00 eV in PBEsol. Its other charges were started only there, and on another site its levels may differ. Of the five sites that H has, only three were calculated.", "VASP then ran HSE06 on three of the defect's structures and on the perfect cell, with the atoms held. Those are the states that were stable in r²SCAN or might become so, and the hybrid hasn't tested any other charge. The valence-band top is the perfect cell's highest level, moved by r²SCAN's step from its k-point to the true top, and the gap of 7.4 eV is HSE06's by our DFT code.", "As the Fermi level rises through the gap, the defect's charge goes from +1 to 0, then −1. (+1/0) lies 4.72 eV above the valence-band top and 2.66 eV below the conduction-band bottom. (0/−1) lies 5.70 eV above the valence-band top and 1.68 eV below the conduction-band bottom.", "Counting from the valence-band top, the study from r²SCAN+rVV10's energies, in the same gap, has (+1/0) at 4.48 eV; (0/−1) at 5.80 eV.", "At a charge of +1, one H atom nearby moves 1.9 Å, into the empty site (so that the vacancy is then on that atom's site), and then has 1 B at 1.21 Å, while one other H atom moves 1.2 Å towards the site. At a charge of 0, with one unpaired electron and 74% of the atoms' spin on one B, one H atom nearby moves 1.9 Å, into the empty site (so that the vacancy is then on that atom's site), and then has 1 B at 1.21 Å. At a charge of −1, one H atom nearby moves 2.2 Å, to lie between two empty sites, and then has 1 B at 1.22 Å, while 3 other H atoms move 1.4 to 1.6 Å.", "It didn't settle on every site, so a lower one may have been missed.", "At a charge of +1 and 0 the vacancy has moved from the site that is named to a neighbouring one, which may be of another kind. Only the nearest neighbours are listed, so longer bonds may be left out.", "HSE06 often makes so wide a gap too narrow, by a few tenths of an eV or, in the widest, by over 2 eV, so levels may lie further from one edge or both than is given, and one just inside the true gap may be missed."]}, "run_times": {"this_property": ["Our DFT code, r²SCAN single point (40 atoms, 24 k-points): 7 s on 4 vCPUs (Intel Xeon 6975P-C).", "Our DFT code, r²SCAN single point (40 atoms, 112 k-points): 5 s on 16 vCPUs (AMD EPYC).", "Our DFT code, r²SCAN single point with band energies, 3 runs (40 atoms): from 12 s (64 k-points, bands at 4 k-points) to 17 s (24 k-points, bands at 78 k-points) on 4 vCPUs, summing to 42 s.", "Our DFT code, HSE06 single point (40 atoms, 18 k-points): 31 s on 16 vCPUs (AMD EPYC).", "Our DFT code, r²SCAN DFPT Γ-point phonons, permittivity and Born charges with their ground state (40 atoms, 24 k-points, further k-points of its own for the field's response): 2.1 min on 4 vCPUs (Intel Xeon Platinum 8488C).", "pydefect, finite-size charge corrections, 13 runs: 2 to 4 s each on 4 vCPUs, summing to 42 s.", "Its runs, timed or not, include those on the perfect crystal, and the semilocal search for the defect's structures."]}}